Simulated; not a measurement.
{"formula": "Y2Te3", "space_group": "Fddd", "property": "electric field gradients and quadrupole couplings", "method": {"name": "r²SCAN+rVV10", "program": "dft", "known_error": "In our tests on 74 crystals, 83 quadrupole couplings of various elements lay typically 10% from the measured ones, and within 25% four times in five, though small ones can be far off."}, "notes": ["The gradients are for atoms at rest. Vzz is the tensor's principal value of largest size. A site's number counts its element's sites in the structure's order.", "Spin–orbit coupling is left out, which can move the gradients at and beside Te. In our tests it moved some heavy elements' by next to nothing, and Bi's in Bi₂Se₃ by over half.", "The remaining notes are on the crystal's structure and ground state.", "Without spin–orbit coupling, a narrow gap in r²SCAN+rVV10 of a compound of Sb, Te, Hg or Tl can be too wide as well as too narrow.", "With spin–orbit coupling a gap in r²SCAN+rVV10 is usually too narrow, so it needn't be nearer the real one than the gap without."], "caution": "The crystal's structure or ground state is in some doubt; see the notes after the results.", "structure": {"origin_choice": 2, "cell": {"a": 8.683, "b": 12.256, "c": 26.016}, "sites": [["Y", "16g", 0.125, 0.125, 0.042], ["Y", "16g", 0.125, 0.125, 0.3755], ["Te", "16e", 0.3774, 0.125, 0.125], ["Te", "32h", 0.1242, 0.3757, 0.2081]], "relaxed_in": "r²SCAN+rVV10", "starting_structure": "a calculated one from the Materials Project"}, "values": {"sites": {"Y1": {"Vzz_1e21_V_per_m2": -1.75, "asymmetry": 0.35}, "Y2": {"Vzz_1e21_V_per_m2": 1.62, "asymmetry": 0.08}, "Te1": {"Vzz_1e21_V_per_m2": 4.29, "asymmetry": 0.22, "Vzz_axis": "towards a neighbouring Y"}, "Te2": {"Vzz_1e21_V_per_m2": 3.77, "asymmetry": 0.16, "Vzz_axis": "towards a neighbouring Y"}}}, "ground_state": {"method": "r²SCAN+rVV10", "program": "dft", "energy_above_hull_meV_per_atom": 0, "magnetic_order": "none"}, "notes_on_the_results": {"notes": ["By Löwdin's projections, Te1's p orbital along the axis of Vzz holds 1.52 electrons, and the two across it 1.56 each on average; Te2's p orbital along the axis of Vzz holds 1.53 electrons, and the two across it 1.56 each on average. These counts move charge from anions to cations, so they compare only between sites with like neighbours, and to about 0.03 electron. In our tests an imbalance of under 0.2 electron followed the gradient poorly.", "The remaining notes are on the crystal's structure and ground state.", "The ground state's band edges weren't searched for again with spin–orbit coupling, so its gap with that may be too wide."]}, "run_times": {"this_property": ["r²SCAN+rVV10 single point with electric field gradients (20 atoms, 75 k-points): 17 s on 16 vCPUs (AMD EPYC).", "r²SCAN+rVV10 single point (20 atoms, 75 k-points): 19 s on 16 vCPUs (AMD EPYC).", "Together these used 9.6 vCPU-minutes."]}}